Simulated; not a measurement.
{"formula": "Ir4Zn2SnGe", "space_group": "P4/mmm", "property": "electric field gradients and quadrupole couplings", "method": {"name": "r²SCAN", "program": "dft", "known_error": "These runs use's own PAW data, which differ from the ground state's."}, "notes": ["The gradients are for atoms at rest. Vzz is the tensor's principal value of largest size. A coupling is the size of eQVzz/h, for the isotope's tabulated quadrupole moment Q (Stone, IAEA, INDC(NDS)-0833, 2021). A site's number counts its element's sites in the structure's order.", "Spin–orbit coupling is left out, which can move the gradients at and beside Ir and Sn. In our tests it moved some heavy elements' by next to nothing, and Bi's in Bi₂Se₃ by over half."], "structure": {"cell": {"a": 4.161, "c": 6.707}, "sites": [["Ir", "4i", 0, 0.5, 0.2324], ["Zn", "1a", 0, 0, 0], ["Zn", "1d", 0.5, 0.5, 0.5], ["Sn", "1b", 0, 0, 0.5], ["Ge", "1c", 0.5, 0.5, 0]], "relaxed_in": "r²SCAN", "starting_structure": "a calculated one from the Open Quantum Materials Database"}, "values": {"sites": {"Ir": {"Vzz_1e21_V_per_m2": 11.8, "asymmetry": 0.32, "Vzz_axis": "along c", "isotope": "191Ir", "quadrupole_coupling_size_MHz": 233, "highest_NQR_line_MHz": 119}, "Zn1": {"Vzz_1e21_V_per_m2": -1.95, "asymmetry": 0.0, "isotope": "67Zn", "quadrupole_coupling_size_MHz": 5.77, "highest_NQR_line_MHz": 1.73}, "Zn2": {"Vzz_1e21_V_per_m2": -2.25, "asymmetry": 0.0, "isotope": "67Zn", "quadrupole_coupling_size_MHz": 6.64, "highest_NQR_line_MHz": 1.99}, "Sn": {"Vzz_1e21_V_per_m2": -5.46, "asymmetry": 0.0}, "Ge": {"Vzz_1e21_V_per_m2": -1.43, "asymmetry": 0.0, "isotope": "73Ge", "quadrupole_coupling_size_MHz": 6.76, "highest_NQR_line_MHz": 1.13}}}, "ground_state": {"method": "r²SCAN", "program": "dft", "energy_above_hull_meV_per_atom": 82, "magnetic_order": "none"}, "notes_on_the_results": {"notes": ["By Löwdin's projections in the DFT code, Ir's d orbitals hold 8.33 electrons, and dxy + dx²−y² − (dxz + dyz)/2 − dz² is −0.08, with z along the axis of Vzz. These counts move charge from anions to cations, so they compare only between sites with like neighbours, and to about 0.03 electron. A positive imbalance makes Vzz more positive, but uneven p orbitals, which aren't counted, often outweigh it.", "The gradient at Ir is less sure than the known error says.", "At Zn1, Zn2, Sn and Ge, a coarser mesh of k-points may change the gradient by up to a quarter, or by 0.04 × 10²¹ V/m² where it is small."]}, "run_times": {"this_property": ["r²SCAN single point with electric field gradients (8 atoms, 3,468 k-points): 54 s on 4 vCPUs (Intel Xeon).", "r²SCAN single point with electric field gradients on a coarser k-mesh as a check (8 atoms, 1,620 k-points): 49 s on 4 vCPUs (Intel Xeon).", "r²SCAN single point (8 atoms, 720 k-points): 21 s on 4 vCPUs (AMD EPYC).", "Together these used 8.3 vCPU-minutes."]}}